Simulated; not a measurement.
{"formula": "Sr2ZnGe2OS6", "space_group": "P-42_1m", "property": "surface energy and band edges", "of": {"face": "(1 0 0)", "termination": "S, with Sr at 1.56 Å beneath it as cut"}, "method": {"name": "r²SCAN on a slab, with HSE06 for the band edges that are marked so", "program": "dft", "known_error": "In our tests on ten faces, ionisation energies were on average 0.4 eV off in HSE06 and 0.8 in r²SCAN, and up to 1.1 and 1.7 too low (MgO), and seven faces' affinities 0.3 and 0.4 eV off on average, and up to 0.9 and 1.2; the surface energy is untested."}, "notes": ["The band edges are the crystal's own, and leave out the face's states in the gap.", "The cut isn't flat, but goes round some atoms.", "The cut breaks 10.2 Sr–S (3.08 to 3.12 Å) and 3.4 Zn–S (2.32 Å) bonds per nm², for the two new faces together.", "The slab is bare and stoichiometric. A learned potential (PET-OMat) chose its cut and starting positions, from which r²SCAN relaxed it, with its middle held. A reconstruction may have been missed.", "The remaining notes are on the crystal's structure and ground state.", "The gap in r²SCAN is typically 20 to 30% too narrow, by our tests."], "values": {"surface_energy_J_per_m2": 0.63, "ionisation_energy_eV": 7.06, "electron_affinity_eV": 4.19, "ionisation_energy_hse06_eV": 7.53, "electron_affinity_hse06_eV": 3.94, "gap_at_face_eV": 2.06, "filled_surface_states_above_valence_top_eV": 0.81, "tensile_surface_stress_averaged_over_directions_N_per_m": 0.3, "outer_atoms_move_out_from_slab_middle_A": {"S": -0.11}}, "structure": {"cell": {"a": 9.443, "c": 6.205}, "sites": [["Sr", "4e", 0.1584, 0.6584, 0.4998], ["Zn", "2a", 0, 0, 0], ["Ge", "4e", 0.3735, 0.8735, 0.0768], ["O", "2c", 0, 0.5, 0.8047], ["S", "4e", 0.3658, 0.8658, 0.7306], ["S", "8f", 0.0625, 0.1759, 0.7568]], "relaxed_in": "r²SCAN", "starting_structure": "a measured one from the Crystallography Open Database", "slab": {"atoms": 72, "thickness_A": 28.3, "surface_cell": {"a": 6.21, "b": 9.44, "gamma": 90.0}}}, "ground_state": {"method": "r²SCAN", "program": "dft", "energy_above_hull_meV_per_atom": 0, "magnetic_order": "none"}, "run_times": {"this_property": ["The learned potential PET-OMat, first guess at the structure, which DFT may not use (24 atoms): 13 s on 4 vCPUs (Intel Xeon).", "The learned potential PET-OMat, screening and relaxations of candidate slabs, 3 runs (at most 128 atoms): from 83 s (1 face) to 5.6 min (12 faces) on 16 vCPUs (Intel Xeon), summing to 9.6 min.", "r²SCAN relaxation in a fixed cell, 7 runs (cell with vacuum): from 49 s (48 atoms, 6 k-points, 8 steps) to 4.1 min (120 atoms, 4 k-points, 9 steps) on 16 vCPUs (AMD EPYC), summing to 12 min.", "r²SCAN single point, 8 runs (cell with vacuum): from 26 s (72 atoms, 2 k-points) to 2.4 min (120 atoms, 6 k-points) on 16 vCPUs (AMD EPYC), summing to 8.4 min.", "r²SCAN single point, 5 runs: from 32 s (24 atoms, 36 k-points) to 54 s (48 atoms, 4 k-points, cell with vacuum) on 4 vCPUs (AMD EPYC), summing to 3.5 min.", "r²SCAN single point with band energies, 3 runs (cell with vacuum): from 2.5 min (72 atoms, 12 k-points, bands at 14 k-points) to 6.9 min (120 atoms, 6 k-points, bands at 12 k-points) on 16 vCPUs (AMD EPYC), summing to 12 min.", "r²SCAN single point with band energies (24 atoms, 16 k-points, bands at 1 k-point): 19 s on 4 vCPUs (AMD EPYC).", "HSE06 single point with band energies (24 atoms, 16 k-points, bands at 2 k-points): 44 s on 16 vCPUs (AMD EPYC).", "HSE06 single point (72 atoms, 2 k-points, cell with vacuum): 42 min on 32 vCPUs (AMD EPYC).", "HSE06 single point, 2 runs (48 atoms, cell with vacuum): 6.8 min (2 k-points) and 24 min (4 k-points) on 16 vCPUs (AMD EPYC).", "Together these used 42 vCPU-hours.", "These runs were for 4 cuts of its faces together."]}}